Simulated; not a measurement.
{"formula": "Ba2AuGaP", "space_group": "P2_1/m", "property": "plasma frequency and Fermi velocity", "method": {"name": "r²SCAN+rVV10", "program": "The DFT code and BoltzTraP2 26.3.1", "known_error": "In our tests on 28 metals, its plasma frequencies missed the measured ones by 13% in the median and were mostly too high, most of all in the magnets Fe and FeSn, at 1.7 and 2.6 times the measured."}, "notes": ["BoltzTraP2 interpolated the bands from 514 irreducible k-points. The sums over the Fermi surface are at 300 K, without spin–orbit coupling. The plasma frequency is Drude's, unscreened. All electrons are taken to have one mean free path λ, which isn't calculated. Correlations that make electrons heavier are left out."], "structure": {"cell": {"a": 7.716, "b": 4.803, "c": 8.1, "beta": 94.19}, "sites": [["Ba", "2e", 0.1883, 0.25, 0.4995], ["Ba", "2e", 0.2417, 0.25, 0.9874], ["Au", "2e", 0.5532, 0.25, 0.3092], ["Ga", "2e", 0.5676, 0.25, 0.692], ["P", "2e", 0.8739, 0.25, 0.7647]], "relaxed_in": "r²SCAN+rVV10", "starting_structure": "a calculated one from the Alexandria database"}, "values": {"plasma_frequency_eV": 2.24, "rms_fermi_velocity_1e5_m_per_s": 3.78, "resistivity_times_mean_free_path_1e-16_ohm_m2": 42.6, "lowest_plasma_frequency_eV": 1.47, "highest_plasma_frequency_eV": 3.08, "resistivity_times_mean_free_path_along_best_axis_1e-16_ohm_m2": 26.9, "resistivity_times_mean_free_path_along_worst_axis_1e-16_ohm_m2": 77.9}, "ground_state": {"method": "r²SCAN+rVV10", "program": "dft", "energy_above_hull_meV_per_atom": 57, "magnetic_order": "none"}, "notes_on_the_results": {"notes": ["The plasma frequency is 3.08 eV along b, 1.84 at 16° from the normal to the bc plane and 1.47 at 16° from c, with a root mean square of 2.24. On their own k-mesh, these sums have 0.40 states per eV and atom at the Fermi level.", "The resistivity times λ is 26.9 × 10⁻¹⁶ Ω m² along b, 48.8 at 15° from the normal to the bc plane and 77.9 at 15° from c, with a harmonic mean of 42.6."]}, "run_times": {"this_property": ["r²SCAN+rVV10 single point with band energies, 5 runs (10 atoms, 150 k-points): from 11 s (bands at 77 k-points) to 32 s (bands at 514 k-points) on 16 vCPUs (AMD EPYC), summing to 1.8 min.", "BoltzTraP2, band interpolation and Boltzmann transport, 3 runs (10 atoms, 5 bands): from 2 s (77 irreducible k-points) to 3 s (514 irreducible k-points) on 4 vCPUs (Intel Xeon), summing to 7 s.", "Together these used 29 vCPU-minutes."]}}